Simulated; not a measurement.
{"material": "amorphous Ta₀.₆B₀.₄O₂.₁ on 4H-SiC", "family": "amorphous insulators on GaN and silicon carbide", "design": {"channel": "4H-SiC", "host": "Ta", "guest": "B", "share": 0.4, "nitrogen": 0}, "what": "one cell of amorphous Ta₀.₆B₀.₄O₂.₁", "formula": "Ta20B14O71", "method": "Quenched from the melt with the learned potential PET-MAD, which also gave the vibrations, and relaxed with its cell in r²SCAN (our DFT code). The gap with vibrations is from one snapshot, so its difference from the gap at rest is noisy. A gap is at Γ. It passes over one filled level for every 20 anions, and up to as many empty ones that are spread over fewer than ten atoms. The optical permittivity is from r²SCAN in VASP.", "check_against_measurements": {"summary": "Barriers for holes were compared with 18 photoemission values from three groups, mostly of simple oxides on GaN. A change of insulator within one group's values was 0.63 eV off, against 1.03 eV for predicting no change, but among the metal oxides alone it was hardly better than predicting no change. Barriers for electrons failed the same check (1.6 eV off, no better than no change), and oxynitrides, the interface's own dipole and the other properties are unchecked.", "properties": {"barrier for holes": {"bar": "missed, with an error in a change of 0.63 eV, where 0.5 was allowed and predicting no change gives 1.03", "least_change_taken_as_resolved": "0.65 eV"}}, "failed": {"barrier for electrons": "an error in a change of 1.63 eV, against a bar of 0.50 and 1.60 for predicting no change"}}, "known_limit": "Against 12 measured cases on GaN and SiC, ten of this method's conduction edges were within about 0.8 eV, as often high as low. MgO's was about 3 eV too low, and that of an oxide of Al and Ti 1.5 eV too high. So a change in the barrier for electrons between insulators was no better than predicting none.", "caveats": ["By our own rule, a cell is partly crystallised if its cations' strongest Bragg peak is over half a perfect crystal's. Glassy ones have 0.15 to 0.4 of it, and some lie between.", "The hybrid's gaps of these glasses can miss those of real films by about 2 eV either way. Silica's is 9.9 eV against a measured 8.9 (Afanas'ev and Stesmans, 2000), and MgO's barriers on GaN are 2.3 eV for holes and 0.1 for electrons, against a measured 1.2 and 2.8 (Supardan and colleagues, 2019)."], "quench_ps": 13.8, "partly_crystallised": false, "density_g_cm3": 5.345, "optical_permittivity_zz": 3.39, "gap_ev": {"r2scan": 4.111, "hse06": 5.209, "dielectric_dependent_pbe0": 6.41, "dielectric_dependent_pbe0_with_vibrations": 6.019}, "cations": {"B": {"anions_around": 3.143, "median_bond_angstrom": 1.378}, "Ta": {"anions_around": 5.55, "median_bond_angstrom": 1.93}}, "largest_force_left_ev_angstrom": 0.051, "structure_from_learned_potential": {"lattice_angstrom": [[11.581, 0.0, 0.0], [0.0, 11.581, 0.0], [0.0, 0.0, 11.581]], "sites_fractional": [["O", 0.0609, 0.8146, 0.6344], ["O", 0.2911, 0.9658, 0.6201], ["O", 0.2579, 0.5576, 0.6694], ["O", 0.9235, 0.2924, 0.2799], ["O", 0.6514, 0.2634, 0.9958], ["O", 0.8766, 0.8949, 0.4762], ["B", 0.5336, 0.4034, 0.7391], ["Ta", 0.823, 0.2324, 0.9598], ["Ta", 0.51, 0.2668, 0.9277], ["B", 0.5769, 0.6521, 0.0893], ["B", 0.2702, 0.5351, 0.4231], ["B", 0.4895, 0.0133, 0.1091], ["Ta", 0.4241, 0.6157, 0.6243], ["O", 0.3722, 0.5609, 0.4721], ["O", 0.8022, 0.0999, 0.084], ["O", 0.7622, 0.4899, 0.7077], ["Ta", 0.4878, 0.1667, 0.5069], ["O", 0.8102, 0.3437, 0.8443], ["O", 0.2393, 0.8397, 0.4694], ["Ta", 0.2398, 0.3851, 0.0421], ["O", 0.3976, 0.2873, 0.0453], ["O", 0.2436, 0.129, 0.7896], ["O", 0.4981, 0.5635, 0.0903], ["B", 0.2962, 0.8587, 0.5752], ["O", 0.5137, 0.0275, 0.615], ["O", 0.4508, 0.6343, 0.7912], ["O", 0.0397, 0.7227, 0.4047], ["O", 0.7251, 0.0216, 0.6118], ["O", 0.7443, 0.9562, 0.2838], ["O", 0.7221, 0.2798, 0.2932], ["Ta", 0.7496, 0.9569, 0.116], ["Ta", 0.7549, 0.9564, 0.8019], ["O", 0.0554, 0.0267, 0.8034], ["Ta", 0.9484, 0.7634, 0.5284], ["O", 0.3182, 0.8272, 0.248], ["O", 0.4823, 0.1296, 0.8525], ["O", 0.8789, 0.8719, 0.7415], ["O", 0.9755, 0.3743, 0.5666], ["B", 0.9131, 0.3677, 0.1875], ["O", 0.6282, 0.8763, 0.5181], ["O", 0.4634, 0.3957, 0.8369], ["O", 0.0409, 0.652, 0.1351], ["O", 0.135, 0.3512, 0.7306], ["Ta", 0.4256, 0.6342, 0.9475], ["O", 0.2326, 0.6027, 0.3307], ["O", 0.0068, 0.5782, 0.6129], ["O", 0.8694, 0.3337, 0.0859], ["B", 0.7493, 0.3641, 0.7398], ["O", 0.8397, 0.1463, 0.3994], ["O", 0.3765, 0.9222, 0.8343], ["B", 0.6055, 0.7637, 0.4863], ["O", 0.4925, 0.3364, 0.2711], ["O", 0.393, 0.1978, 0.6348], ["Ta", 0.1936, 0.7609, 0.3405], ["O", 0.7742, 0.1102, 0.8471], ["O", 0.8226, 0.6582, 0.5371], ["O", 0.8858, 0.8555, 0.1336], ["O", 0.8057, 0.3056, 0.6391], ["O", 0.7601, 0.4466, 0.4486], ["O", 0.3123, 0.5122, 0.974], ["B", 0.6231, 0.6562, 0.2935], ["O", 0.9832, 0.2011, 0.6813], ["O", 0.5056, 0.4705, 0.6504], ["O", 0.6183, 0.8991, 0.7345], ["O", 0.7542, 0.9018, 0.9525], ["O", 0.1031, 0.4678, 0.0758], ["Ta", 0.8467, 0.497, 0.5738], ["Ta", 0.1341, 0.4714, 0.6221], ["Ta", 0.6234, 0.3883, 0.3628], ["Ta", 0.0457, 0.872, 0.7886], ["O", 0.5621, 0.3121, 0.493], ["O", 0.1081, 0.8568, 0.2324], ["B", 0.9228, 0.2853, 0.6301], ["Ta", 0.0952, 0.2011, 0.8083], ["O", 0.6282, 0.3316, 0.7501], ["B", 0.617, 0.953, 0.6228], ["O", 0.5716, 0.712, 0.987], ["B", 0.0296, 0.5331, 0.1389], ["O", 0.3887, 0.9679, 0.0661], ["O", 0.9949, 0.7866, 0.9251], ["O", 0.1399, 0.9229, 0.0353], ["B", 0.8302, 0.237, 0.3238], ["O", 0.6421, 0.6891, 0.1807], ["O", 0.1949, 0.4548, 0.4695], ["Ta", 0.7527, 0.0115, 0.4383], ["O", 0.355, 0.7693, 0.6187], ["O", 0.6316, 0.7412, 0.3733], ["O", 0.2564, 0.091, 0.2127], ["O", 0.5876, 0.9531, 0.1002], ["O", 0.9815, 0.201, 0.9252], ["O", 0.6078, 0.0879, 0.4232], ["Ta", 0.2537, 0.9462, 0.1516], ["O", 0.4873, 0.1174, 0.1634], ["O", 0.599, 0.5438, 0.32], ["O", 0.9477, 0.4814, 0.2047], ["Ta", 0.0246, 0.8055, 0.0829], ["Ta", 0.3798, 0.2258, 0.2286], ["B", 0.3033, 0.8385, 0.8678], ["O", 0.1826, 0.2842, 0.9378], ["O", 0.328, 0.7636, 0.9599], ["O", 0.3791, 0.1732, 0.3879], ["O", 0.1997, 0.8231, 0.8157], ["O", 0.2548, 0.3289, 0.199], ["O", 0.559, 0.6845, 0.5586], ["Ta", 0.3761, 0.0567, 0.7342]]}, "structure_after_r2scan": {"lattice_angstrom": [[11.884, -0.19, -0.053], [-0.19, 11.144, -0.061], [-0.053, -0.061, 11.513]], "sites_fractional": [["O", 0.0698, 0.8231, 0.6336], ["O", 0.2988, 0.9713, 0.6016], ["O", 0.2506, 0.5604, 0.6657], ["O", 0.9306, 0.2941, 0.2873], ["O", 0.6525, 0.2471, 0.0025], ["O", 0.8726, 0.9036, 0.4796], ["B", 0.5425, 0.4269, 0.7542], ["Ta", 0.8242, 0.2225, 0.9684], ["Ta", 0.5231, 0.2814, 0.93], ["B", 0.5777, 0.6647, 0.073], ["B", 0.2497, 0.5191, 0.4274], ["B", 0.4895, 0.0091, 0.1031], ["Ta", 0.4139, 0.6121, 0.6102], ["O", 0.3565, 0.5292, 0.468], ["O", 0.8016, 0.0818, 0.0816], ["O", 0.7542, 0.4933, 0.7231], ["Ta", 0.4982, 0.178, 0.5098], ["O", 0.8018, 0.343, 0.8591], ["O", 0.2189, 0.8424, 0.4576], ["Ta", 0.2486, 0.3807, 0.0445], ["O", 0.4079, 0.2996, 0.0439], ["O", 0.233, 0.1273, 0.7724], ["O", 0.485, 0.5928, 0.0959], ["B", 0.2913, 0.8612, 0.5522], ["O", 0.5201, 0.0351, 0.6218], ["O", 0.4391, 0.6557, 0.7708], ["O", 0.0197, 0.7249, 0.4128], ["O", 0.7262, 0.0177, 0.614], ["O", 0.7379, 0.9486, 0.2809], ["O", 0.7331, 0.2796, 0.2922], ["Ta", 0.7421, 0.9336, 0.1107], ["Ta", 0.7617, 0.9401, 0.7929], ["O", 0.0492, 0.0172, 0.8219], ["Ta", 0.9402, 0.7747, 0.5439], ["O", 0.2937, 0.8138, 0.2405], ["O", 0.4686, 0.1494, 0.8502], ["O", 0.8847, 0.8515, 0.7288], ["O", 0.9659, 0.3695, 0.581], ["B", 0.9203, 0.3686, 0.193], ["O", 0.619, 0.8761, 0.5142], ["O", 0.5021, 0.4491, 0.8671], ["O", 0.0702, 0.6595, 0.1582], ["O", 0.1248, 0.3539, 0.7476], ["Ta", 0.4314, 0.6241, 0.9298], ["O", 0.2118, 0.5946, 0.3422], ["O", 0.9997, 0.5827, 0.6327], ["O", 0.8684, 0.3311, 0.0949], ["B", 0.7435, 0.3655, 0.756], ["O", 0.8413, 0.1474, 0.4068], ["O", 0.3757, 0.9254, 0.8235], ["B", 0.5937, 0.7623, 0.4724], ["O", 0.5102, 0.3436, 0.2677], ["O", 0.3987, 0.2105, 0.6318], ["Ta", 0.1636, 0.7551, 0.333], ["O", 0.7812, 0.0974, 0.8483], ["O", 0.8181, 0.6619, 0.5545], ["O", 0.8818, 0.8407, 0.1314], ["O", 0.7986, 0.3039, 0.6542], ["O", 0.7687, 0.4487, 0.4568], ["O", 0.3102, 0.5051, 0.9573], ["B", 0.6351, 0.6693, 0.2715], ["O", 0.9707, 0.1928, 0.6965], ["O", 0.5002, 0.4713, 0.6586], ["O", 0.6198, 0.8899, 0.7331], ["O", 0.7566, 0.8816, 0.9441], ["O", 0.119, 0.4683, 0.0849], ["Ta", 0.844, 0.4967, 0.5917], ["Ta", 0.1218, 0.4723, 0.6321], ["Ta", 0.6409, 0.3949, 0.356], ["Ta", 0.0508, 0.8577, 0.7943], ["O", 0.5725, 0.3277, 0.491], ["O", 0.0956, 0.8781, 0.2339], ["B", 0.9126, 0.2788, 0.6455], ["Ta", 0.0907, 0.196, 0.817], ["O", 0.6193, 0.3329, 0.7644], ["B", 0.6151, 0.9534, 0.6248], ["O", 0.5852, 0.6927, 0.958], ["B", 0.0504, 0.5343, 0.1497], ["O", 0.3877, 0.959, 0.0679], ["O", 0.9972, 0.7662, 0.9283], ["O", 0.1386, 0.921, 0.0305], ["B", 0.8368, 0.2386, 0.3292], ["O", 0.6496, 0.7141, 0.1587], ["O", 0.1699, 0.4428, 0.4785], ["Ta", 0.7472, 0.0097, 0.4359], ["O", 0.3526, 0.7674, 0.5832], ["O", 0.6171, 0.7503, 0.3562], ["O", 0.2676, 0.096, 0.2113], ["O", 0.5855, 0.9509, 0.0862], ["O", 0.9784, 0.2035, 0.9346], ["O", 0.6122, 0.0949, 0.425], ["Ta", 0.2516, 0.9447, 0.1489], ["O", 0.4909, 0.1172, 0.1594], ["O", 0.6439, 0.55, 0.2896], ["O", 0.9618, 0.4857, 0.2063], ["Ta", 0.023, 0.8057, 0.087], ["Ta", 0.3922, 0.2297, 0.2286], ["B", 0.3084, 0.8343, 0.8615], ["O", 0.1858, 0.2622, 0.9521], ["O", 0.3387, 0.7576, 0.9493], ["O", 0.3937, 0.179, 0.388], ["O", 0.2021, 0.818, 0.8158], ["O", 0.2743, 0.3396, 0.2046], ["O", 0.5483, 0.6725, 0.5359], ["Ta", 0.3703, 0.0653, 0.7258]]}, "run_times": ["r²SCAN and HSE06 on the channel's crystal in our DFT code (8 atoms): 8 s on 16 vCPUs (Intel Xeon).", "melt, quench and vibrations of the glass with PET-MAD, 6 runs (105 atoms): 1,685 to 2,879 s each on 4 vCPUs (AMD EPYC).", "r²SCAN relaxation of the glass in our DFT code, 6 runs (105 atoms): 260 to 585 s each on 16 vCPUs (AMD EPYC, Intel Xeon).", "levels of the glass in our DFT code, once with HSE06 and twice with dielectric-dependent PBE0, 6 runs (105 atoms): 234 to 442 s each on 16 vCPUs (AMD EPYC).", "melt and quench of the insulator on the channel with PET-MAD, 10 runs (279 atoms): 723 to 2,339 s each on 16 vCPUs (AMD EPYC, Intel Xeon).", "r²SCAN relaxation of the stack in our DFT code, 10 runs (375 atoms): 193 to 416 s each on 16 vCPUs (AMD EPYC, Intel Xeon)."]}